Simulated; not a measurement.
{"formula": "BiSbCl", "space_group": "C2/m", "property": "refractive index and optical absorption", "method": {"name": "r²SCAN+rVV10 by independent particles, moved to HSE06's gap, without excitons, local fields, phonons or spin–orbit coupling", "program": "dft", "known_error": "In our test on PbTe, whose gap spin–orbit coupling nearly closes, this method falsely made it a solar cell of 28% efficiency."}, "notes": ["Local fields would lower the index and the absorption most for light polarised perpendicular to its layers. In our tests on four layered semiconductors, that index less the one within the layers was 0.2 to 0.6 too high, so a large birefringence may be half the real one, and a small one many times too small or of the wrong sign. If p, d or f levels of Bi and Sb form a band edge, spin–orbit coupling mixes them, which can shrink the spread between polarisations.", "The onsets share the error of HSE06's gap. In our tests on 56 compounds of Tl, Pb or Bi, HSE06 without spin–orbit coupling missed the measured gap by 0.5 eV on average, and was usually too wide.", "Coordinates of k are in the reciprocal axes of the conventional cell.", "The remaining notes are on the crystal's structure and ground state.", "The ground state's two gaps alone don't show whether spin–orbit coupling has inverted the bands.", "Without spin–orbit coupling, the gap in r²SCAN+rVV10 of a compound of Pb, Bi or Po can be far wider than the real one, as it is in PbTe and Bi₂Te₃.", "With spin–orbit coupling a gap in r²SCAN+rVV10 is usually too narrow, unless the bands are inverted, so it needn't be nearer the real one than the gap without."], "caution": "Some of these results are doubtful; see the notes after them.", "values": {"refractive_index_at_long_wavelengths": 3.72, "electronic_permittivity": 13.9, "refractive_index_at_589_nm": 3.77, "refractive_index_at_589_nm_by_polarisation": {"along a": 3.85, "perpendicular to the ab plane": 3.54, "along b": 4.06}, "birefringence_at_long_wavelengths": 0.739, "birefringence_at_589_nm": 0.522, "abbe_number": null, "onset_of_direct_absorption_at_1_per_μm_eV": 1.09, "onset_above_band_gap_eV": 0.28, "onset_of_direct_absorption_at_10_per_μm_eV": 1.52, "direct_absorption_at_589_nm_per_μm": 28, "efficiency_of_an_ideal_solar_cell_0.5_μm_thick_by_direct_absorption_percent": 20.9}, "structure": {"cell": {"a": 11.199, "b": 4.383, "c": 8.656, "beta": 122.41}, "sites": [["Bi", "4i", 0.2086, 0, 0.2168], ["Sb", "4i", 0.1319, 0, 0.5197], ["Cl", "4i", 0.4081, 0, 0.1199]], "relaxed_in": "r²SCAN+rVV10", "starting_structure": "a calculated one from the Alexandria database"}, "ground_state": {"method": "r²SCAN+rVV10", "program": "dft", "energy_above_hull_meV_per_atom": 27, "magnetic_order": "none"}, "notes_on_the_results": {"notes": ["Spin–orbit coupling takes much of HSE06's least direct gap, so this spectrum, which lacks it, may be far from the real one.", "Every transition is moved up by 0.24 eV, which makes the least direct gap 1.07 eV, as in HSE06. The band gap in HSE06 is 0.80 eV, and without phonons nothing is absorbed between the two.", "The transition across r²SCAN+rVV10's least direct gap, at a point near k = (0.93, 0, −0.19), is allowed: its Kane energy 2|p|²/m is 1.70 eV, as a mean over polarisations. Another strong transition lies only 0.09 eV higher, and isn't counted.", "Some polarisation reaches 1 per μm at 1.07 eV, and at 1.43 eV all of them do, a spread of 0.36 eV. The first polarisation lies along b and the last at 10° from a, 90° apart.", "Up to 8 eV, the mean ε₂, smoothed by 0.1 eV, has peaks of 12 at 1.8 eV, 16 at 3.4 eV and 16 at 4.5 eV.", "Light of 589 nm lies above the direct gap, so the index there is the real part of a complex one, which we haven't tested and which can change fast with the wavelength. The mean index rises by 0.1179 from 656 to 486 nm, for an Abbe number of 23.5, which doesn't count, since the crystal absorbs at or near those wavelengths.", "Sunlight (AM1.5G) offers 54.2 mA/cm² above the band gap of 0.80 eV, of which a film 500 nm thick on a mirror, with no reflection at its front, absorbs 44.1 by direct transitions. With only the radiative loss of a perfect absorber with that gap, a film's efficiency would be 20.9%.", "Spin–orbit coupling, which is left out, narrows the least direct gap by 0.49 eV, and may move the onsets by as much. A solar cell's efficiency could be far from this one.", "Spin–orbit coupling may invert these bands, which would make this spectrum's edge false."]}, "run_times": {"this_property": ["HSE06 single point with band energies (6 atoms, 100 k-points, bands at 8 k-points): 19 s on 16 vCPUs (Intel Xeon).", "r²SCAN+rVV10 single point with independent-particle optics (6 atoms, 192 k-points, 96-point k-mesh for the optics, 70 bands, k·p interpolation between the k-points): 28 s on 4 vCPUs (Intel Xeon).", "r²SCAN+rVV10 single point with independent-particle optics (6 atoms, 192 k-points, 1 k-point for the optics, 11 empty bands): 19 s on 4 vCPUs (Intel Xeon).", "Together these used 8.2 vCPU-minutes."]}}